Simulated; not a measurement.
{"formula": "Mo3Ge", "space_group": "Pm-3n", "property": "phonon-limited electrical resistivity", "method": {"name": "Harmonic phonons and their coupling to the electrons by linear response in r²SCAN, without spin–orbit coupling, and then the Boltzmann equation, whose result our own script scales to the converged plasma energy", "program": "dft", "known_error": "In our tests it gave 0.35 to 1.6 times the measured resistivities of 37 compounds, and typically 0.85 times."}, "notes": ["The mesh of phonons stands for a supercell 15 Å wide. The electrons' smearing of 0.4 eV, with which the phonons were calculated, can hide a weak charge-density wave.", "The wire is a square one along an edge of the cubic cell, whose walls scatter every electron diffusely. Wires in other directions may differ: in our two tests on cubic metals, they gave up to 7% more in NiAl, and about twice as much in ReO₃.", "In our tests on 20 superconductors, λ in r²SCAN was typically 1.5 times the value inferred from experiment."], "caution": "Some of these results are doubtful; see the notes after them.", "structure": {"cell": {"a": 4.934}, "sites": [["Mo", "6c", 0.25, 0, 0.5], ["Ge", "2a", 0, 0, 0]], "relaxed_in": "r²SCAN", "starting_structure": "a calculated one from the Materials Project"}, "values": {"resistivity_300K_microohm_cm": 15, "resistivity_rise_300K_percent_per_K": 0.38, "resistivity_77K_microohm_cm": 1.7, "resistivity_of_8nm_wire_along_best_of_three_axes_300K_microohm_cm": 28, "current_weighted_mean_free_path_300K_nm": 6.5, "drude_lifetime_300K_fs": 9.6, "electronic_thermal_conductivity_by_wiedemann_franz_300K_W_per_m_K": 48, "plasma_energy_eV": 5.8, "root_mean_square_fermi_speed_1e6_m_per_s": 0.64, "states_of_both_spins_at_fermi_level_per_eV_per_atom": 0.48, "electron_phonon_coupling_lambda": 0.47, "transport_electron_phonon_coupling": 0.45, "phonon_energy_below_which_half_of_the_transport_coupling_lies_meV": 22, "phonon_energy_below_which_half_of_the_resistivity_at_77K_lies_meV": 21}, "measured": ["Measured: electron–phonon coupling constant 0.46 (A15, by McMillan's formula, disordered sample, residual resistivity about 45 uohm cm, mu*=0.1).", "Measured: resistivity 33.5 μΩ cm."], "ground_state": {"method": "r²SCAN", "program": "dft", "energy_above_hull_meV_per_atom": 0, "magnetic_order": "none"}, "notes_on_the_results": {"notes": ["In μΩ cm, the resistivity is 1207 times the transport coupling, λ_tr, over the square of the plasma energy in eV, times 0.93 for how fully 300 K excites the phonons, and times 1.00 for the rest: the current favours the states that scatter least, and the bands change within kT of the Fermi level. The rise with temperature and the value at 77 K are by Ziman's formula, which at 77 K lay 10 to 80% above the full Boltzmann equation in our tests.", "The mean free path isn't scaled to the converged plasma energy, and its convergence with the mesh for the Fermi surface wasn't checked. With an eighth of the points on the mesh for the Fermi surface, the resistivity comes out 3% lower, and the wire's differs by 11%. The full mesh's density of states is within 3% of the converged one. The phonons' own mesh wasn't refined. The phonons were calculated directly at none of the wavevectors that would double the primitive cell, so an instability there could be missed."]}, "run_times": {"this_property": ["r²SCAN single point, 2 runs (8 atoms): 4 s (5×5×5 k-mesh) and 7 s (686 k-points) on 4 vCPUs (AMD EPYC).", "r²SCAN relaxation (8 atoms, 500 k-points, 4 steps): 9 s on 4 vCPUs (AMD EPYC).", "r²SCAN DFPT electron–phonon coupling with its ground state, Boltzmann resistivity and Eliashberg equations (8 atoms, 6×6×6 k-mesh, 3×3×3 q-mesh, 18×18×18 fine k- and q-mesh): 24 min on 60 vCPUs (Intel Xeon).", "Together these used 24 vCPU-hours."]}}